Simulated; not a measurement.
{"material": "amorphous In₂O₃", "defect": "S in place of O", "method": "These results are calculated by density functional theory, in the hybrid HSE06 unless a key names another functional. The film is modelled by 6 periodic cells, with no surface, which were chosen from 8 for a low energy and a wide gap. First the learned potential PET-MAD-S 1.6 quenched them from the melt at about 60 K/ps, with springs to keep hot anions from pairing. r²SCAN then aged each by keeping whichever of over 100 local disturbances lowered it, and r²SCAN+rVV10 relaxed it to zero stress. Plain r²SCAN then relaxed its atoms once more. Each site is a random O atom of a cell. The film only relaxes about the defect, and isn't melted or annealed with it, so an impurity that was there during growth may be bonded otherwise. Our plane-wave PAW DFT code relaxed each charge at fixed volume and spin, first in r²SCAN (500 eV) from distorted starts and from the neighbouring charges' structures, and then in HSE06 (450 eV) from the best of those, at the k-point (¼, ¼, ¼), with Γ too for the band edges. Spin–orbit coupling and zero-point motion are left out. Charged cells have Kumagai and Oba's correction, and vertical levels that of Gake et al., both in our own code, with the film's dielectric constants from perturbation theory in r²SCAN, at Γ in one to three of its cells.", "known_error": "In our tests, mostly on vacancies, H and main-group guests in oxides and nitrides, a site's thermodynamic level in HSE06 moved by 0.05 eV in VASP at the same structures (root mean square), by 0.2 in a cell four times as large, and by 0.2 with 60% more starts, which moved a mean of six sites by 0.1. Most hardly moved, and a few by 1 eV or more. Those starts moved HSE06's vertical levels by 0.4 eV, and formation energies in both HSE06 and r²SCAN by 0.2, apart from two sites in Si₃N₄. Where we compared them, HSE06's gaps of such cells lay from about 1.5 eV under measured ones (SiO₂ and AlN) to about 1 over (Nb₂O₅), so whether a level near an edge is in a real film's gap isn't settled.", "check_against_measurements": "In HSE06, eleven vertical levels in amorphous oxides were 0.9 eV from measured absorption, photoemission and detrapping energies (root mean square), which misses our bar of 0.6, though an absorption also has the attraction that these leave out. The error in a change was 1.2 eV, against 2.1 for predicting none. HSE06's thermodynamic levels in two silicate glasses failed against redox potentials in melts: under 80% of pairs were in order, and changes were worse than predicting none. A melt compensates each charge and these cells don't, and the errors follow the defect's charge, by about 1 eV for each unit.", "definitions": "A level is the Fermi level at which two relaxed charges are equal in energy, whatever barrier lies between them. A vertical level keeps the atoms of its first charge, and has no attraction between electron and hole. Each method's edges are its own highest filled and lowest empty levels of the same cell with nothing added. They can be tail states, and they and the film's own traps can lie on the miscoordinated atoms that a fast quench leaves. U is the level at which a charge gains an electron less that at which it loses one. It is given only at sites where every carrier is on or beside the defect, so its mean needn't be the difference of the mean levels. A carrier counts as spread if under about half of it lies in a sphere of 15 atoms' volume. So small a cell can't hold a shallow, hydrogen-like state. A state with no unpaired electron is spin-restricted. Each method has its own state of each charge, which is the lowest that it found, except that one with a spread carrier has to be 0.7 eV lower to count, and one with a carrier trapped elsewhere 0.5 eV. Charges that weren't tried can be lower, as the film itself can trap further carriers. A bond is any contact within 0.45 Å of the covalent radii's sum that no third atom bridges at over 80°. Formation energies have the Fermi level at the method's own valence edge, and exchange atoms with orthorhombic S₈ and O₂ molecules. They leave out what the glass itself gained, where undoing the defect shows a gain. An atom's spin or share is that in its Voronoi cell.", "charges_tried": ["+2", "+1", "0", "−1"], "site": "1 of 6", "place_angstrom": [7.71, 0.51, 4.41], "bonds_of_the_O_that_was_there_in_r2scan": "In at 2.10, In at 2.15, In at 2.23, In at 2.27 Å", "the_host_cells_atoms_by_number_of_bonds_in_r2scan": {"In": {"5": 13, "6": 28, "7": 1}, "O": {"3": 12, "4": 51}}, "structure_before_relaxing_made_from_the_r2scan_host": {"lattice_angstrom": [[11.032, 0.12, -0.12], [0.121, 11.403, -0.137], [-0.122, -0.139, 10.785]], "positions_angstrom": {"In1": [1.84, 6.7, 9.29], "In2": [9.65, 4.87, 6.31], "In3": [7.88, 2.33, 7.94], "In4": [6.54, 10.0, 7.52], "In5": [6.27, 4.1, 5.9], "In6": [9.14, 10.82, 5.7], "In7": [10.49, 5.0, 2.98], "In8": [1.48, 9.78, 8.03], "In9": [4.71, 3.44, 9.56], "In10": [9.07, 2.32, 4.21], "In11": [7.63, 8.54, 10.56], "In12": [1.3, 7.07, 5.53], "In13": [3.9, 9.38, 10.35], "In14": [7.4, 5.58, 8.67], "In15": [5.98, 8.79, 2.44], "In16": [9.4, 11.39, 9.0], "In17": [10.43, 6.89, 0.0], "In18": [6.09, 0.4, -0.04], "In19": [8.51, 10.86, 2.52], "In20": [4.2, 5.75, 4.13], "In21": [5.63, 0.68, 4.68], "In22": [3.38, 11.33, 2.55], "In23": [8.11, 2.72, 0.98], "In24": [0.84, 10.87, 4.02], "In25": [10.73, 3.53, 9.24], "In26": [0.56, 1.65, 6.93], "In27": [2.47, 4.25, 6.71], "In28": [9.64, 7.98, 3.02], "In29": [0.61, 9.61, 0.47], "In30": [5.18, 3.11, 2.17], "In31": [4.46, 6.92, 7.6], "In32": [0.08, 1.75, 1.26], "In33": [7.37, 5.61, 2.56], "In34": [3.83, 9.44, 5.34], "In35": [2.07, 2.82, 3.87], "In36": [2.38, 7.63, 2.38], "In37": [2.73, 0.99, 10.05], "In38": [7.23, 7.51, 5.22], "In39": [3.84, 1.33, 7.13], "In40": [9.63, 8.28, 7.76], "In41": [2.28, 4.39, 0.65], "In42": [5.04, 6.34, 0.45], "O43": [11.32, 8.32, 9.04], "O44": [1.25, 2.34, 10.48], "O45": [8.19, 3.18, 5.94], "O46": [7.68, 1.35, 9.94], "O47": [2.03, 0.44, 7.96], "O48": [2.35, 4.81, 4.66], "O49": [10.49, 6.82, 6.45], "O50": [4.59, 5.3, 6.25], "O51": [3.22, 8.25, 8.75], "O52": [1.77, 9.74, 2.3], "O53": [2.76, 11.08, 4.61], "O54": [3.21, 3.07, 8.21], "O55": [5.43, 2.2, 6.05], "O56": [7.74, 0.29, 7.35], "O57": [4.25, 8.27, 1.21], "O58": [9.4, 1.28, 2.34], "O59": [3.17, 7.62, 4.33], "O60": [4.07, -0.02, 0.77], "O61": [2.27, 2.23, 5.83], "O62": [5.77, 9.8, 9.49], "O63": [5.76, 6.7, 9.25], "O64": [0.51, 6.91, 3.53], "O65": [2.31, 6.27, 7.27], "O66": [6.32, 3.76, 8.32], "O67": [4.71, 1.2, 9.24], "O68": [3.56, 5.47, -0.8], "O69": [9.75, 8.83, 0.98], "O70": [7.11, 10.25, 1.09], "O71": [8.75, 7.01, 9.4], "O72": [9.45, 6.16, 1.63], "O73": [8.15, 9.0, 6.35], "O74": [1.39, 7.55, 0.58], "O75": [6.29, 4.51, 0.84], "O76": [9.89, 3.36, 0.29], "O77": [3.86, 2.96, 0.55], "O78": [5.44, 8.33, 6.4], "O79": [8.49, 3.82, 2.78], "O80": [10.48, 10.32, 7.35], "O81": [6.51, 1.6, 1.68], "O82": [0.45, 3.77, 7.38], "O83": [7.8, 9.0, 3.48], "O84": [1.85, 9.01, 6.16], "O85": [5.81, 4.33, 3.77], "O86": [10.61, 3.81, 4.65], "O87": [10.48, 0.92, 5.24], "O88": [7.49, 5.86, 6.55], "O89": [0.61, 5.17, 10.15], "O90": [10.02, 1.73, 8.23], "O91": [4.06, 1.83, 3.42], "O92": [5.01, 10.98, 6.34], "O93": [8.71, 6.36, 4.12], "O94": [8.34, 9.6, 8.96], "O95": [6.86, 7.3, 1.11], "O96": [2.03, 10.34, 10.03], "O97": [5.9, 6.99, 3.65], "O98": [10.11, 9.96, 3.85], "O99": [1.35, 1.07, 2.79], "O100": [1.04, 3.75, 2.24], "O101": [5.05, 10.3, 3.54], "O102": [3.52, 5.69, 2.01], "O103": [8.98, 4.29, 8.34], "O104": [10.66, 11.5, -0.05], "S105": [7.71, 0.51, 4.41]}}, "gap_in_hse06_ev": 2.2, "gap_in_r2scan_ev": 1.18, "levels": [{"charges": "+2/+1", "above_valence_edge_in_hse06_ev": 2.55, "below_conduction_edge_in_hse06_ev": -0.36, "above_valence_edge_in_r2scan_ev": 1.52, "notes_on_hse06": ["Here it lies above the conduction edge, so charge +1 is at best metastable."]}, {"charges": "+1/0", "above_valence_edge_in_hse06_ev": 1.15, "below_conduction_edge_in_hse06_ev": 1.04, "above_valence_edge_in_r2scan_ev": 0.43}, {"charges": "0/−1", "above_valence_edge_in_hse06_ev": null, "below_conduction_edge_in_hse06_ev": null, "notes_on_hse06": ["Here there is no value, as a carrier is spread over the cell at charge −1."]}, {"charges": "+2/0", "above_valence_edge_in_hse06_ev": 1.85, "below_conduction_edge_in_hse06_ev": 0.34, "above_valence_edge_in_r2scan_ev": 0.97}], "vertical_levels": [{"from_charge": "+1", "to_charge": "+2", "above_valence_edge_in_hse06_ev": -0.06, "below_conduction_edge_in_hse06_ev": 2.26, "notes_on_hse06": ["Here it lies within the valence band."]}, {"from_charge": "+1", "to_charge": "0", "above_valence_edge_in_hse06_ev": 2.63, "below_conduction_edge_in_hse06_ev": -0.44, "notes_on_hse06": ["Here it lies within the conduction band."]}], "u_by_charge_in_hse06_ev": {"+1": -1.4}, "states_in_hse06": [{"charge": "+2", "unpaired_electrons": 0, "carriers": "on or beside the defect", "lowest_of_the_charges_tried_at_fermi_levels": "below 1.85 eV", "formation_energy_in_r2scan_ev": 0.63, "correction_included_in_hse06_ev": 0.55, "bonds_of_the_added_S": "O at 1.63, In at 2.54, In at 2.57, In at 2.59 Å", "new_bonds_between_anions": ["O83–S105 at 1.63 Å"], "unpaired_electrons_tried_in_either_method": [0, 2], "starts": {"HSE06": 1, "r²SCAN": 16}, "largest_force_ev_per_angstrom": 0.022, "relaxed_positions_of_atoms_that_moved_over_0.15_angstrom": {"In6": [9.35, 10.72, 5.85], "In7": [10.64, 5.1, 2.94], "In10": [9.22, 2.5, 4.17], "In11": [7.17, 8.37, 10.26], "In12": [1.25, 7.22, 5.62], "In19": [8.88, 11.0, 1.52], "In21": [5.41, 0.62, 4.59], "In23": [8.02, 2.93, 0.88], "In28": [9.81, 8.08, 3.19], "In33": [7.44, 5.76, 2.68], "In38": [7.14, 7.5, 5.39], "O43": [11.22, 8.25, 9.22], "O48": [2.53, 4.65, 4.61], "O55": [5.37, 2.18, 5.9], "O58": [9.41, 1.44, 2.4], "O69": [9.86, 9.13, 1.38], "O70": [7.07, 10.13, 0.94], "O72": [9.54, 6.34, 1.71], "O75": [6.23, 4.38, 0.52], "O79": [8.52, 3.98, 2.71], "O80": [10.54, 10.28, 7.54], "O83": [7.59, 9.3, 3.74], "O84": [1.97, 9.04, 6.29], "O86": [10.58, 4.02, 4.67], "O93": [8.65, 6.67, 4.15], "O98": [10.48, 9.6, 4.44], "O101": [4.89, 10.2, 3.47], "O104": [10.47, 11.47, 0.12], "S105": [7.66, -0.49, 4.0]}}, {"charge": "+1", "unpaired_electrons": 1, "carriers": "on or beside the defect", "formation_energy_in_r2scan_ev": 2.15, "correction_included_in_hse06_ev": 0.14, "bonds_of_the_added_S": "In at 2.46, In at 2.50, In at 2.62, In at 2.81 Å", "atoms_with_most_spin": [{"atom": "O83", "spin": 0.5, "from_the_added_atom_angstrom": 2.4, "bonds": "In at 2.12, In at 2.22, In at 2.35 Å"}, {"atom": "S105", "spin": 0.34}], "unpaired_electrons_tried_in_either_method": [1], "starts": {"HSE06": 1, "r²SCAN": 13}, "largest_force_ev_per_angstrom": 0.005, "relaxed_positions_of_atoms_that_moved_over_0.15_angstrom": {"In6": [9.3, 10.65, 5.79], "In11": [7.19, 8.39, 10.25], "In12": [1.22, 7.22, 5.6], "In19": [8.9, 10.91, 1.59], "In21": [5.39, 0.66, 4.64], "In23": [8.08, 2.87, 0.92], "In28": [9.74, 8.02, 3.18], "O43": [11.27, 8.26, 9.17], "O48": [2.52, 4.64, 4.6], "O62": [5.67, 9.82, 9.36], "O69": [9.89, 9.06, 1.34], "O70": [7.09, 10.18, 0.91], "O80": [10.52, 10.26, 7.49], "O81": [6.52, 1.68, 1.53], "O84": [1.98, 9.02, 6.29], "O98": [10.52, 9.55, 4.41], "O101": [4.93, 10.2, 3.49], "O104": [10.48, 11.42, 0.09], "S105": [7.67, -0.04, 4.06]}}, {"charge": "0", "unpaired_electrons": 0, "lowest_of_the_charges_tried_at_fermi_levels": "above 1.85 eV", "formation_energy_in_r2scan_ev": 2.57, "bonds_of_the_added_S": "In at 2.39, In at 2.48, In at 2.51, In at 2.54 Å", "unpaired_electrons_tried_in_either_method": [0], "starts": {"HSE06": 1, "r²SCAN": 10}, "largest_force_ev_per_angstrom": 0.017, "relaxed_positions_of_atoms_that_moved_over_0.15_angstrom": {"In11": [7.27, 8.44, 10.31], "In19": [8.8, 10.63, 2.18], "In21": [5.21, 0.72, 4.71], "O55": [5.27, 2.26, 6.08], "O69": [9.88, 8.97, 1.18], "O81": [6.45, 1.68, 1.51], "O98": [10.22, 9.89, 3.93], "S105": [7.54, 0.45, 4.23]}}, {"charge": "−1", "unpaired_electrons": 1, "carriers": "some spread over the cell", "bonds_of_the_added_S": "In at 2.39, In at 2.49, In at 2.51, In at 2.54 Å", "atoms_with_most_spin": [{"atom": "In9", "spin": 0.02, "from_the_added_atom_angstrom": 6.8, "bonds": "O at 2.04, O at 2.05, O at 2.11, O at 2.25, O at 2.31 Å"}], "unpaired_electrons_tried_in_either_method": [1], "starts": {"HSE06": 3, "r²SCAN": 10}, "largest_force_ev_per_angstrom": 0.013, "relaxed_positions_of_atoms_that_moved_over_0.15_angstrom": {"In11": [7.27, 8.44, 10.31], "In19": [8.8, 10.63, 2.18], "In21": [5.2, 0.71, 4.71], "O55": [5.26, 2.26, 6.07], "O69": [9.88, 8.96, 1.18], "O81": [6.45, 1.68, 1.52], "O98": [10.22, 9.88, 3.94], "O101": [4.94, 10.19, 3.51], "S105": [7.53, 0.45, 4.23]}}]}